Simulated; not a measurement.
{"formula": "V2Pt9Au", "space_group": "P4/mmm", "property": "orbital make-up of the electronic states", "method": {"name": "r²SCAN, with Löwdin's projections of the states", "program": "our DFT code", "known_error": "In our tests on 61 crystals, our DFT code and VASP agreed within 0.05 eV on a centre and 1 point on a share nine times in ten, but another choice of orbitals often changes a share by 10 to 60% of itself, and typically moves a centre by 0.1 eV, or by 0.3 for an early metal's d and 0.7 for a metal's p."}, "notes": ["Our DFT code projects the states on free atoms' orbitals, made orthogonal by Löwdin's method, and our own script averages over energy, so counts and shares are approximate.", "A shell's centre is the mean energy of the middle 80% of its filled states, over all its element's atoms, and its marks are the means around their 10% and 90% points. Its count includes its share of the bonds, so a formally empty shell has one too.", "Energies are from the Fermi level, and states are counted down to −12 eV, or −17 for V 3d. A shell may have gaps between its marks, so its centre is a mean and needn't be a level. Weight in a distant band can pull a mark far out, and the centre too.", "Densities of states are of both spins, and are converged to about 5%, except beside narrow peaks and in dips. Those at the Fermi level are averaged over about 0.1 eV, so beside a steep edge they take in its tail.", "The rest of the states lies in shells that aren't named, such as most elements' outer s, or in no orbital, as between the atoms. Most metals' empty p shells aren't projected on, so their neighbours' counts and shares take in part of that weight.", "These states are calculated without spin–orbit coupling, which would split Au 5d and Pt 5d.", "The remaining notes are on the crystal's structure and ground state.", "r²SCAN can give a metal moments that are too large, or that the real one lacks, and can choose the wrong order."], "values": {"filled_shells": {"V 3d": {"electrons_per_atom": 3.7, "centre_eV": -2.37, "lower_mark_eV": -5.8, "upper_mark_eV": -0.3}, "Pt 5d": {"electrons_per_atom": 8.9, "centre_eV": -3.65, "lower_mark_eV": -6.2, "upper_mark_eV": -1.1}, "Au 5d": {"electrons_per_atom": 9.7, "centre_eV": -4.43, "lower_mark_eV": -6.5, "upper_mark_eV": -1.6}}, "states_at_the_fermi_level_per_eV_per_atom": 0.92, "mean_states_per_eV_per_atom_in_ranges_from_the_fermi_level": {"−1.5 to 0 eV": 0.94, "−0.3 to 0 eV": 0.97, "0 to 0.3 eV": 0.76, "0 to 1.5 eV": 0.72}, "shares_at_the_fermi_level_percent": {"Pt 5d": 68, "V 3d": 23, "Au 5d": 3, "the rest": 7}, "states_at_the_fermi_level_per_eV_per_atom_of_its_element": {"V 3d": 1.28, "Pt 5d": 0.83, "Au 5d": 0.29}}, "structure": {"cell": {"a": 3.904, "c": 11.903}, "sites": [["V", "2g", 0, 0, 0.3293], ["Pt", "1c", 0.5, 0.5, 0], ["Pt", "2e", 0, 0.5, 0.5], ["Pt", "2h", 0.5, 0.5, 0.339], ["Pt", "4i", 0, 0.5, 0.1779], ["Au", "1a", 0, 0, 0]], "relaxed_in": "r²SCAN", "starting_structure": "a calculated one from the Alexandria database"}, "ground_state": {"method": "r²SCAN", "program": "our DFT code", "energy_above_hull_meV_per_atom": 9, "magnetic_order": "antiferromagnetic"}, "notes_on_the_results": {"notes": ["Within 1.5 eV of the Fermi level the density of states, per eV and atom and averaged over about 0.1 eV, is highest (1.35) at −1.45 eV. Within 1.5 eV of the Fermi level it is lowest (0.38) at +1.15 eV."]}, "run_times": {"this_property": ["Our DFT code, r²SCAN single point with density of states (12 atoms, 243 k-points, 1,734-point k-mesh for the density of states, spin-polarised): 89 s on 16 vCPUs (AMD EPYC)."]}}